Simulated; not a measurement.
{"formula": "TaFePd6", "space_group": "P4/mmm", "property": "relaxed structure and formation energy", "method": {"name": "r²SCAN", "program": "dft", "known_error": "On magnetic metals in our tests, it missed measured formation enthalpies by 0.08 eV per atom and volumes by 2% on average. Its competing phases and elements may have used one too. Put on one zero, their energies agreed within 0.13 meV per atom in nine of ten, but about one magnetic run in fifty ended in another state."}, "notes": ["A learned potential took the relaxation's first steps, and DFT finished it. No distortion of lower symmetry was looked for, except any that an order of spins or orbitals brings, so the crystal may be unstable against one.", "The values with spin–orbit coupling rest on a further run, with no atom moved and the spins started along c. All the others leave it out.", "The hull is built from a list of measured and predicted phases of these elements, in the same method. Most of those were relaxed by a learned potential and then loosely by DFT, which in a few left the potential's cell as it was.", "In our tests the cohesive energies of 22 transition metals missed by 0.4 eV per atom on average, and a compound carries its elements' errors in proportion.", "The states at the Fermi level are averaged over about 0.1 eV.", "A label such as Pd1 counts that element's sites, in the structure's order.", "Our list of phases has no other structure of this formula, so none was compared.", "r²SCAN puts the magnetic metals Cr, Fe and Co too low in energy beside many of their compounds, so one that has been made can seem unstable, most of all where that element is among its competing phases. In our tests, the formation energies of CoSb, Co₂P, Zr₂Co, HfCo₂, FeGe, FeSi and Cr₃Si lay about 0.1 to 0.2 eV per atom above measured ones, but those of Pt's alloys with Cr or Fe (CrPt₃, FePt, FePt₃ and Fe₃Pt) lay about as far below.", "r²SCAN can give a metal moments that are too large, or that the real one lacks, and can choose the wrong order."], "structure": {"cell": {"a": 5.521, "c": 3.884}, "sites": [["Ta", "1a", 0, 0, 0], ["Fe", "1c", 0.5, 0.5, 0], ["Pd", "2f", 0, 0.5, 0], ["Pd", "4k", 0.2491, 0.2491, 0.5]], "relaxed_in": "r²SCAN", "before_relaxation": {"source": "a calculated one from the Alexandria database", "space_group": "P4/mmm", "cell": {"a": 5.573, "c": 3.917}, "sites": [["Ta", "1a", 0, 0, 0], ["Fe", "1c", 0.5, 0.5, 0], ["Pd", "2f", 0, 0.5, 0], ["Pd", "4k", 0.249, 0.249, 0.5]]}}, "values": {"formation_energy_eV_per_atom": -0.346, "energy_above_hull_meV_per_atom": 0, "cohesive_energy_eV_per_atom": 5.0, "band_gap_eV": 0.0, "states_at_fermi_level_per_eV_per_atom": 0.35, "unenhanced_sommerfeld_coefficient_mJ_per_K2_per_mol_of_atoms": 0.83, "density_g_per_cm3": 12.28, "volume_Å3_per_atom": 14.8, "magnetic_order": "antiferromagnetic", "kind_of_order_is_decided_in_this_method": true, "net_moment_μB_per_formula_unit": 0.0, "formation_energy_with_spin_orbit_eV_per_atom": -0.346, "band_gap_with_spin_orbit_eV": 0.0, "states_at_fermi_level_with_spin_orbit_per_eV_per_atom": 0.35, "dimensions_of_bonding": 3, "is_polar": false, "nearest_neighbours_Å": {"Pd–Pd": 2.75, "Ta–Pd": 2.75, "Fe–Pd": 2.76}, "neighbours": {"Ta": "12 Pd (8 at 2.75 and 4 at 2.76 Å) [cuboctahedron]", "Fe": "12 Pd at 2.76 Å [cuboctahedron]", "Pd1": "8 Pd at 2.75 Å, 2 Ta at 2.76 Å and 2 Fe at 2.76 Å [cuboctahedron]", "Pd2": "2 Ta at 2.75 Å, 8 Pd (6 at 2.75 and 2 at 2.77 Å) and 2 Fe at 2.76 Å [cuboctahedron]"}, "shortest_distances_of_other_pairs_Å": {"Ta–Ta": 3.88, "Fe–Fe": 3.88, "Ta–Fe": 3.9}, "lowest_mixture_of_other_formulas": [{"formula": "TaPd5", "space_group": "Cmmm", "share_of_atoms": 0.75, "formation_energy_eV_per_atom": -0.4, "structure_is_from": "Alexandria"}, {"formula": "FePd2", "space_group": "I4/mmm", "share_of_atoms": 0.15, "formation_energy_eV_per_atom": -0.161, "structure_is_from": "Alexandria"}, {"formula": "Fe3Pd", "space_group": "P4/nmm", "share_of_atoms": 0.1, "formation_energy_eV_per_atom": -0.07, "structure_is_from": "our own calculations"}], "energy_above_that_mixture_meV_per_atom": -15}, "notes_on_the_results": {"notes": ["The formation energy is relative to bcc Ta, ferromagnetic bcc Fe and fcc Pd (ferromagnetic in r²SCAN, unlike the real metal; the moments lower it by about 10 meV per atom).", "The relaxed crystal is itself among the listed phases, one from Alexandria."]}, "run_times": {"relaxation_and_ground_state": ["The learned potential PET-OMat, first guess at the structure, which DFT may not use (8 atoms): 9 s on 4 vCPUs (AMD EPYC).", "r²SCAN single point, 10 runs: from 6 s (8 atoms, 72 k-points, spin-polarised) to 56 s (16 atoms, 192 k-points, spin-polarised, light settings) on 4 vCPUs, summing to 3.8 min.", "r²SCAN single point (16 atoms, 512 k-points, spin-polarised): 4 s on one H100 GPU.", "r²SCAN relaxation (8 atoms, 300 k-points, spin-polarised, 5 steps): 30 s on 4 vCPUs (Intel Xeon 6975P-C).", "r²SCAN relaxation (16 atoms, 180 k-points, spin-polarised, 6 steps): 53 s on 16 vCPUs (AMD EPYC).", "r²SCAN single point, 3 runs (16 atoms, spin-polarised): from 20 s (180 k-points, light settings) to 71 s (8×8×8 k-mesh) on 4 vCPUs, summing to 2.4 min.", "r²SCAN single point (32 atoms, 5×5×5 k-mesh, spin-polarised, light settings): 22 s on 16 vCPUs (AMD EPYC).", "r²SCAN relaxation (16 atoms, 192 k-points, spin-polarised, 5 steps): 14 s on one H100 GPU.", "r²SCAN single point with band energies (16 atoms, 8×8×8 k-mesh, bands at 94 k-points, spin-polarised): 28 s on 16 vCPUs (AMD EPYC).", "r²SCAN single point with density of states (16 atoms, 5×5×5 k-mesh, 10×10×10 k-mesh for the density of states, spin-polarised): 1.8 min on 4 vCPUs (Intel Xeon Platinum 8488C).", "r²SCAN+SOC single point with density of states (16 atoms, 5×5×5 k-mesh, 10×10×10 k-mesh for the density of states): 4.8 min on 16 vCPUs (AMD EPYC).", "Together these used 2.3 vCPU-hours and 17 s of an H100."]}}